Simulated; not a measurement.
{"formula": "La2NiIrO6", "space_group": "P2_1/c", "property": "surface energy and work function", "of": {"face": "(1 1 -3)", "termination": "O, with 3 O at 0.13 Å beneath it as cut"}, "method": {"name": "r²SCAN on a slab", "program": "dft", "known_error": "In our r²SCAN tests on four faces of Fe and Ni, work functions were 0.25 to 1.0 eV too low, and Fe's mean surface energy matched measurement; other magnets' are untested."}, "notes": ["The slab was started in the crystal's magnetic order, and no other was tried at the face.", "The surface stress is rough: in our test on one face of a metal, it went from 0.8 to 1.9 N/m with the mesh and the thickness.", "The moments are sizes, for each element's outermost atoms, however deep those lie. Each is within a sphere whose radius is about 0.4 of its atom's shortest bond, so a change in that bond at the face changes the value by that alone.", "The cut breaks 13.5 La–O (2.41 to 2.75 Å), 4.5 Ir–O (2.00 Å) and 4.5 Ni–O (2.06 to 2.09 Å) bonds per nm², for the two new faces together.", "The slab's atoms weren't shaken in DFT, so any distortion that orders the orbitals at the face may have been missed. In our tests with a U on six faces whose ions have a choice of orbitals, shaking lowered two surface energies, by 12 and 23%.", "The slab is bare and stoichiometric. A learned potential (PET-OMat) chose its cut and starting positions, from which r²SCAN relaxed it. A reconstruction may have been missed, and no other thickness was tried.", "The values leave out spin–orbit coupling.", "The remaining notes are on the crystal's structure and ground state.", "The ground state's two gaps alone don't show whether spin–orbit coupling has inverted the bands.", "Without a U, r²SCAN can turn an insulating oxide or halide with moments into a metal.", "The magnetic orders were compared without spin–orbit coupling, which is strong on Ir, and can change which is lowest.", "r²SCAN can give a metal moments that are too large, or that the real one lacks, and can choose the wrong order."], "caution": "Some of these results are doubtful; see the notes after them.", "structure": {"cell": {"a": 5.501, "b": 5.776, "c": 9.611, "beta": 125.58}, "sites": [["La", "4e", 0.2366, 0.0516, 0.7505], ["Ni", "2a", 0, 0, 0], ["Ir", "2d", 0.5, 0, 0.5], ["O", "4e", 0.1654, 0.2033, 0.458], ["O", "4e", 0.2553, 0.7038, 0.4546], ["O", "4e", 0.337, 0.027, 0.2531]], "relaxed_in": "r²SCAN", "starting_structure": "a calculated one from the Materials Project", "slab": {"atoms": 80, "thickness_A": 11.2, "surface_cell": {"a": 7.98, "b": 11.12, "gamma": 87.7}}}, "values": {"surface_energy_J_per_m2": 1.38, "work_function_eV": null, "tensile_surface_stress_averaged_over_directions_N_per_m": 1.8, "outer_atoms_move_out_from_slab_middle_A": {"O": -0.38}, "moment_within_spheres_of_topmost_atoms_μB": {"Ir": 0.45, "Ni": 1.55}, "their_moment_within_spheres_in_the_crystal_μB": {"Ir": 0.5, "Ni": 1.62}}, "ground_state": {"method": "r²SCAN", "program": "dft", "energy_above_hull_meV_per_atom": 0, "magnetic_order": "ferromagnetic"}, "notes_on_the_results": {"notes": ["The crystal has next to no gap, but the slab has one of 0.23 eV, and its Fermi level is taken at the middle of that. So its levels are unreliable, and aren't given as values.", "In r²SCAN+U (U = 2.4 eV on Ni) the crystal has a gap of 0.13 eV. Here it's relaxed and cut without the U, which our slabs keep only for closed shells, or for magnets with a clear gap. The slab's d or f electrons may still have settled in other orbitals than the crystal's, which isn't checked directly.", "Another cut of this face gives 1.32 J/m²."]}, "run_times": {"this_property": ["The learned potential PET-OMat, first guess at the structure, which DFT may not use (20 atoms): 9 s on 4 vCPUs (AMD EPYC).", "The learned potential PET-OMat, screening and relaxations of candidate slabs, 3 runs (at most 96 atoms): from 3.1 min (1 face) to 7.5 min (14 faces) on 16 vCPUs (AMD EPYC), summing to 15 min.", "r²SCAN relaxation in a fixed cell, 5 runs (spin-polarised, cell with vacuum, 7 steps): from 2.8 min (40 atoms, 35 k-points) to 6.2 min (80 atoms, 20 k-points) on 16 vCPUs (AMD EPYC), summing to 23 min.", "r²SCAN single point, 8 runs (spin-polarised): from 83 s (20 atoms, 840 k-points) to 9.8 min (40 atoms, 70 k-points, cell with vacuum) on 16 vCPUs (AMD EPYC), summing to 38 min.", "r²SCAN single point with band energies, 5 runs (spin-polarised, cell with vacuum): from 3.9 min (40 atoms, 70 k-points, bands at 29 k-points) to 20 min (40 atoms, 100 k-points, bands at 38 k-points) on 16 vCPUs (AMD EPYC), summing to 45 min.", "Together these used 32 vCPU-hours.", "These runs were for 5 cuts of its faces together."]}}